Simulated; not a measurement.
{"formula": "BiSe2", "space_group": "C2/m", "property": "electric field gradients and quadrupole couplings", "method": {"name": "r²SCAN+rVV10", "program": "dft", "known_error": "In our tests on 74 crystals, 83 quadrupole couplings of various elements lay typically 10% from the measured ones, and within 25% four times in five, though small ones can be far off."}, "notes": ["The gradients are for atoms at rest. Vzz is the tensor's principal value of largest size. A coupling is the size of eQVzz/h, for the isotope's tabulated quadrupole moment Q (Stone, IAEA, INDC(NDS)-0833, 2021, and for Bi arXiv:2503.19488). A site's number counts its element's sites in the structure's order. The gradients are calculated with harder PAW data than usual, which can change the gradients at elements other than Bi by about a tenth.", "Spin–orbit coupling is left out, which can move the gradients at and beside Bi. In our tests it moved some heavy elements' by next to nothing, and Bi's in Bi₂Se₃ by over half.", "The remaining notes are on the crystal's structure and ground state.", "The ground state's two gaps alone don't show whether spin–orbit coupling has inverted the bands.", "Without spin–orbit coupling, the gap in r²SCAN+rVV10 of a compound of Pb, Bi or Po can be far wider than the real one, as it is in PbTe and Bi₂Te₃.", "With spin–orbit coupling a gap in r²SCAN+rVV10 is usually too narrow, unless the bands are inverted, so it needn't be nearer the real one than the gap without."], "structure": {"cell": {"a": 16.75, "b": 4.163, "c": 12.068, "beta": 127.48}, "sites": [["Bi", "4i", 0.1102, 0, 0.3941], ["Bi", "4i", 0.1988, 0, 0.0945], ["Se", "4i", 0.1551, 0, 0.8367], ["Se", "4i", 0.2895, 0, 0.6558], ["Se", "4i", 0.4152, 0, 0.4567], ["Se", "4i", 0.4635, 0, 0.0591]], "relaxed_in": "r²SCAN+rVV10", "starting_structure": "a calculated one from the Materials Project"}, "values": {"sites": {"Bi1": {"Vzz_1e21_V_per_m2": -24.2, "asymmetry": 0.18, "Vzz_axis": "towards a neighbouring Se", "isotope": "209Bi", "quadrupole_coupling_size_MHz": 247, "highest_NQR_line_MHz": 41.1}, "Bi2": {"Vzz_1e21_V_per_m2": -24.7, "asymmetry": 0.18, "Vzz_axis": "along c (towards a neighbouring Se)", "isotope": "209Bi", "quadrupole_coupling_size_MHz": 252, "highest_NQR_line_MHz": 41.8}, "Se1": {"Vzz_1e21_V_per_m2": 11.8, "asymmetry": 0.04}, "Se2": {"Vzz_1e21_V_per_m2": 15.1, "asymmetry": 0.15}, "Se3": {"Vzz_1e21_V_per_m2": 43.7, "asymmetry": 0.05}, "Se4": {"Vzz_1e21_V_per_m2": 46.1, "asymmetry": 0.05}}}, "ground_state": {"method": "r²SCAN+rVV10", "program": "dft", "energy_above_hull_meV_per_atom": 15, "magnetic_order": "none"}, "notes_on_the_results": {"notes": ["By Löwdin's projections, Bi1's p orbital along the axis of Vzz holds 0.83 electrons, and the two across it 0.77 each on average; Bi2's p orbital along the axis of Vzz holds 0.82 electrons, and the two across it 0.76 each on average. These counts move charge from anions to cations, so they compare only between sites with like neighbours, and to about 0.03 electron. So small an imbalance says little about the gradient."]}, "run_times": {"this_property": ["r²SCAN+rVV10 single point with electric field gradients (12 atoms, 120 k-points, 800 eV cutoff): 16 s on 16 vCPUs (AMD EPYC).", "r²SCAN+rVV10 single point (12 atoms, 120 k-points): 8 s on 16 vCPUs (AMD EPYC).", "Together these used 6.4 vCPU-minutes."]}}